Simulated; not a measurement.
{"material": "amorphous Si₅₄Mg₄₀B₆ oxynitride with 35% N", "nominal_atomic_percent": {"B": 2.57, "Mg": 17.12, "N": 20.02, "O": 37.18, "Si": 23.11}, "how_its_cells_were_made": "The learned potential PET-MAD-S 1.6 cooled 6 melts of about 99 atoms (starting temperature 3700 to 4300 K) at 100 to 120 K/ps, with its pressure corrected to DFT's, to 45% of their starting temperature, and then to 300 K in a few ps. VASP, in r²SCAN+rVV10 without spin, then relaxed each glass's atoms and volume at 0 K. Springs kept the hot anions from pairing. So fast a quench leaves more disorder than a real glass has, and the composition may really crystallise or unmix.", "cell": "Number 5 of 6. One cell's values scatter about the glass's.", "atoms_in_the_cell": {"B": 3, "Mg": 17, "N": 21, "O": 38, "Si": 24}, "structure": {"method": "A learned potential's quench, last relaxed in r²SCAN+rVV10 by our DFT code.", "cubic_cell_side_angstrom": 10.579, "positions_angstrom": {"B": [[5.22, 1.43, 9.0], [8.42, 8.57, 10.4], [8.85, 4.36, 0.24]], "Mg": [[6.84, 9.34, 4.19], [6.04, 10.29, 0.74], [9.13, 6.54, 8.87], [2.89, 8.29, 3.89], [10.03, 7.9, 4.92], [1.69, 4.9, 4.1], [7.39, 2.17, 4.68], [9.17, 8.57, 2.18], [1.9, 5.58, 9.34], [8.58, 4.32, 7.8], [1.0, 1.79, 10.08], [3.9, 3.68, 0.2], [1.53, 10.38, 5.87], [9.22, 5.0, 3.9], [1.59, 1.85, 2.87], [4.64, 1.09, 5.87], [4.05, 5.72, 2.52]], "N": [[1.4, 1.81, 6.12], [9.14, 8.43, 9.24], [5.18, 3.5, 1.88], [3.73, 5.74, 0.21], [3.89, 7.56, 6.4], [1.58, 4.12, 7.84], [4.68, 0.43, 9.9], [0.06, 4.08, 5.21], [8.2, 0.12, 7.86], [5.41, 2.6, 4.69], [3.55, 4.18, 4.02], [9.65, 1.34, 9.92], [8.11, 9.68, 0.65], [0.64, 8.65, 1.6], [3.13, 9.81, 7.68], [0.33, 9.81, 7.56], [2.08, 9.74, 9.97], [7.45, 4.12, 0.53], [9.41, 2.58, 7.14], [1.74, 7.37, 8.17], [5.62, 1.28, 7.67]], "O": [[3.75, 3.01, 6.66], [1.48, 8.33, 5.39], [10.15, 6.71, 3.01], [3.08, 9.62, 2.14], [6.47, 7.56, 5.54], [7.33, 8.09, 2.84], [9.39, 1.64, 4.66], [7.55, 6.09, 7.6], [8.01, 7.26, 0.47], [5.22, 5.24, 5.86], [8.68, 6.4, 5.08], [7.66, 3.84, 3.34], [1.75, 5.89, 5.84], [7.19, 1.45, 0.53], [9.29, 4.81, 9.65], [2.53, 1.68, 8.7], [0.84, 0.31, 3.85], [3.7, 10.22, 4.61], [5.48, 7.93, 0.83], [6.29, 5.84, 2.14], [5.9, 9.21, 7.4], [7.67, 2.74, 8.84], [6.71, 0.25, 5.5], [5.6, 10.38, 2.71], [4.52, 7.1, 3.89], [9.32, 0.93, 2.15], [3.56, 1.59, 2.85], [1.74, 3.6, 0.04], [1.27, 3.77, 2.57], [9.75, 4.04, 1.25], [9.14, 9.56, 3.97], [5.31, 2.77, 9.68], [0.89, 5.93, 0.78], [4.57, 7.83, 9.02], [10.07, 5.74, 7.35], [1.42, 0.86, 1.2], [8.76, 8.37, 6.59], [2.18, 6.64, 2.91]], "Si": [[4.4, 8.65, 7.61], [6.81, 7.27, 1.61], [5.02, 6.8, 5.38], [1.71, 9.84, 1.08], [9.84, 0.41, 3.63], [0.78, 4.31, 1.14], [9.32, 9.37, 7.87], [0.86, 7.05, 2.03], [8.87, 1.62, 8.41], [4.53, 7.07, 10.38], [8.73, 0.69, 0.6], [10.43, 2.47, 5.82], [4.48, 2.94, 3.28], [4.06, 0.02, 3.07], [2.24, 2.68, 7.31], [3.23, 0.16, 9.14], [4.47, 3.86, 5.43], [2.18, 7.31, 6.54], [1.54, 9.04, 8.45], [6.86, 2.81, 10.23], [6.67, 0.07, 7.15], [0.63, 4.89, 6.66], [6.71, 4.22, 2.07], [7.84, 6.99, 6.31]]}}, "density": {"method": "The volume that VASP's r²SCAN+rVV10 gave after the learned potential's quench.", "known_error": "It was 4% from the measured density (root mean square) in 45 oxide glasses and dense films.", "g_per_cm3": 2.84}, "thermal_conductivity": {"method": "Calculated by the harmonic theory of Allen and Feldman, in r²SCAN+rVV10 without spin, by our plane-wave PAW DFT code. That relaxed the cell's atoms again at its volume, to 0.003 eV/Å, and found its force constants by perturbation theory, at 500 eV and Γ. They were interpolated to 4×4×4 wavevectors, with the long-ranged forces of the Born charges. A mode's diffusivity sums its couplings to the others by the heat flux, and we gave that sum's delta function a Gaussian's standard deviation of 1.4 meV, which is four spacings of the lower half of the modes. The modes have Bose–Einstein statistics, and the structure is frozen at every temperature. Anharmonicity, the long free paths of sound waves, any electrons' heat and a film's interfaces are left out.", "known_error": "It usually reads low, and it failed its check on films. For about 55 bulk oxide glasses at room temperature, it gave a median 0.8 of the measured value, and 0.65 to 1.1 for eight in ten. About a quarter of those were measured as diffusivities, which we multiplied by our own heat capacities. For 19 oxide and nitride films the median was 0.8 too, but that range was 0.5 to 1.6, and it predicted the changes between one laboratory's films no better than assuming none. In–Zn and In–Ga–Zn oxides read 0.45 to 0.75, and no oxide of Hf or Zr could be checked. Other temperatures are nearly unchecked, and the cold values can be much lower still, as Si₃N₄'s was at 100 K.", "cautions": ["Some of these results are doubtful; see the notes after them."], "at_300_k_w_per_m_k": 1.18, "along_x_y_and_z_at_300_k_w_per_m_k": [1.14, 1.23, 1.16], "by_temperature_w_per_m_k": {"100 K": 0.522, "150 K": 0.78, "200 K": 0.96, "250 K": 1.09, "300 K": 1.18, "400 K": 1.3, "500 K": 1.37, "600 K": 1.41}, "notes_on_the_results": {"cautions": ["In this cell, halving or doubling the Gaussian changes the value at 100 K by 12%."]}}, "dielectric_response": {"method": "Perturbation theory in r²SCAN+rVV10 by our DFT code, on a shifted 2×2×2 mesh, with the ions' part from the harmonic modes at Γ. One soft mode can dominate that part in a cell.", "known_error": "These weren't themselves checked against measurements. In 356 oxide cells both constants were a median 2% above those of a method in VASP, whose static constant erred by about 25% against measured oxides. That one was 1.6 to 1.8 times too high for five of nine films with much La or Zr, and only 0.4 to 0.6 of the four highest measured constants, those of Nb₂O₅, SrTa₂O₆, LaLuO₃ and a bismuth borate.", "electronic_dielectric_constant": 3.08, "static_dielectric_constant": 8.15, "mean_born_charges_e": {"B": 2.02, "Mg": 2.11, "N": -2.15, "O": -1.86, "Si": 3.07}}, "run_times": ["r²SCAN+rVV10 relaxation, perturbation theory with a field and Allen–Feldman sums in our DFT code (103 atoms): 466 s on 16 vCPUs (AMD EPYC)."]}